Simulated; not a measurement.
{"formula": "La4Zr3O12", "space_group": "P1", "property": "point defect", "of": {"defect": "La on Zr's site", "site": ["Zr", "1a", 0.8445, 0.7008, 0.4631]}, "method": {"name": "r²SCAN supercell at one k-point, searched from several starting structures in PBEsol, corrected for its size, and set against HSE06's band edges", "program": "VASP 6.6.1, with our DFT code for the band edges and the permittivity, and pydefect 0.10.1 for the correction", "known_error": "This sort of defect wasn't checked systematically, but donors' levels deeper than 0.1 eV were 0.4 eV from measured ones on average, and anion vacancies' 0.6 eV, and localised holes were up to 0.8 eV too deep; formation energies were 0.5 eV off for Schottky and Frenkel pairs, nearly all in halides, and a like calculation of neutral oxygen vacancies was 0.8 eV off."}, "notes": ["This La has no valence electron left to give once the defect's charge is −1, so at +1 the further holes are on the host's atoms. Only the nearest neighbours are listed, so longer bonds may be left out. HSE06 often makes so wide a gap too narrow, by a few tenths of an eV or, in the widest, by over 2 eV, so levels may lie further from one edge or both than is given, and one just inside the true gap may be missed. The edges' error also passes into the formation energies of charged states, and of those with a shallow or localised carrier.", "The remaining notes are on the crystal's structure and ground state.", "The gap in r²SCAN is typically 20 to 30% too narrow, by our tests."], "caution": "Some of these results are doubtful; see the notes after them.", "structure": {"cell": {"a": 6.622, "b": 6.635, "c": 6.638, "alpha": 98.03, "beta": 98.81, "gamma": 100.44}, "sites": [["La", "1a", 0, 0, 0], ["La", "1a", 0.0981, 0.2662, 0.5671], ["La", "1a", 0.4024, 0.788, 0.7201], ["La", "1a", 0.5629, 0.0938, 0.2636], ["Zr", "1a", 0.3245, 0.5352, 0.1561], ["Zr", "1a", 0.7177, 0.4068, 0.8758], ["Zr", "1a", 0.8445, 0.7008, 0.4631], ["O", "1a", 0.023, 0.3791, 0.9584], ["O", "1a", 0.1016, 0.9446, 0.6737], ["O", "1a", 0.1052, 0.5824, 0.4159], ["O", "1a", 0.275, 0.2513, 0.2676], ["O", "1a", 0.2855, 0.81, 0.0546], ["O", "1a", 0.3974, 0.4544, 0.8392], ["O", "1a", 0.5244, 0.7588, 0.4076], ["O", "1a", 0.6384, 0.0971, 0.9184], ["O", "1a", 0.663, 0.4872, 0.1846], ["O", "1a", 0.7522, 0.3183, 0.5696], ["O", "1a", 0.7701, 0.6994, 0.7692], ["O", "1a", 0.8801, 0.9529, 0.3097]], "relaxed_in": "r²SCAN", "starting_structure": "a guess, made by putting other elements into another crystal's structure, and relaxing or resizing it with learned potentials"}, "values": {"host_band_gap_eV": 5.47, "stable_charges": [1, 0, -1], "further_charges_may_be_stable": true, "transition_levels": [{"charges": "+1/0", "above_valence_band_eV": null, "below_conduction_band_eV": null}, {"charges": "0/-1", "above_valence_band_eV": null, "below_conduction_band_eV": null}], "formation_energy_with_fermi_level_at_valence_band_top_eV": {"+1": -0.33, "0": null, "-1": 1.64}, "formation_energy_with_fermi_level_in_mid_gap_eV": -1.1, "growth_for_these_energies": {"favours_the_defect": "most", "chemical_potentials_from_elements_at_0_K_eV": {"La": -7.56, "Zr": -9.5}, "in_equilibrium_with": ["the phases into which the crystal would decompose, in its place", "O₂ gas at 1000 K and 1 bar", "solid La₂O₃ from the Materials Project", "solid La₂Zr₂O₇ from the Materials Project"]}, "opposite_growth": {"chemical_potentials_from_elements_at_0_K_eV": {"La": -0.5, "Zr": -0.09}, "in_equilibrium_with": ["the phases into which the crystal would decompose, in its place", "solid La₂O₃ from the Materials Project", "solid La₂Zr₂O₇ from the Materials Project", "solid Zr₃O from the Materials Project"], "adds_to_formation_energy_eV": 2.35}, "unpaired_electrons": {"+1": 0, "0": 1, "-1": 0}}, "ground_state": {"method": "r²SCAN", "program": "our DFT code", "energy_above_hull_meV_per_atom": 65, "magnetic_order": "none"}, "notes_on_the_results": {"notes": ["Charges from +3 to −1 were calculated, in a supercell of 57 atoms whose images lie 9.5 Å apart. There, at one mean-value k-point, away from Γ, VASP relaxed 17 defect structures with PBEsol, and then, with r²SCAN, the best at each charge that the defect held. A relaxation stops, often at its first step in the second functional, once it is predicted to gain under 4 meV more in the first or 8 meV in the second, and that gain is counted. One that runs out of steps may have up to 50 meV left. The size correction (after Kumagai and Oba) uses a static permittivity of 22 to 30 by axis. Of three sites it is on the one that is lowest at a charge of −1, by 0.04 and 0.73 eV in PBEsol. Its other charges were started only there, and on another site its levels may differ.", "Aligned by the mean electrostatic potential, HSE06's valence-band top lies 0.70 eV below r²SCAN's, and its conduction-band bottom 0.38 eV above r²SCAN's, whose gap is 4.39 eV with the supercell's settings. Unless it is said below, a deep level stays put while those edges move, so its depth changes by that edge's shift.", "At a charge of −1, it has 7 O at 2.37 to 2.63 Å, where Zr had 7 O at 2.07 to 2.72 Å. At a charge of +1, it has 7 O at 2.31 to 2.63 Å, where Zr had 7 O at 2.07 to 2.72 Å, and one O atom has moved 1.2 Å off its site, and two O have formed a bond of 1.48 Å. At a charge of 0 the defect has the localised hole. 69% of its orbital is on one O, with 15% in all on two more O nearby. The first O's 2 bonds to Zr, of 2.05 to 2.45 Å, change by between −0.11 and +0.15 Å, and its 2 bonds to La, of 2.42 to 2.67 Å, lengthen by between 0.24 and 0.29 Å. The O moves 0.31 Å relative to those neighbours.", "These energies put the crystal 65 meV per atom above its competing phases of other formulas, so it is taken as level with them, which narrows the chemical potentials' range or fixes them.", "The following capture's numbers are only for information, and aren't settled, since the energy of one of its two charges isn't. At a charge of 0 the defect can capture an electron from the conduction-band bottom, which frees 4.40 eV. The atoms then move, by 3.9 amu^½ Å in mass-weighted distance, and give 1.19 eV to phonons, so the emission peaks at 3.21 eV. Of that relaxation, 0.35 eV is the correction for the cell's size, mostly for the ions' polarisation beyond it. The motion and its forces are only those within the cell. By the forces that set off that motion, the phonons' mean energy is 47 meV, and so the Huang–Rhys factor is 25. That makes the band 0.55 eV wide at half its height in the cold, and 0.65 eV at 300 K. The two states' parabolas cross 2.2 eV up, which is the classical barrier to capture without light. Any error in HSE06's gap passes into these energies.", "Where La has a partly filled d or f shell, its levels are less sure, since r²SCAN misplaces such a shell. Much of the conduction-band bottom lies on La, whose 4f levels r²SCAN misplaces, so the defect's levels are less sure than usual.", "These further numbers aren't settled. A state at a charge of +2 isn't counted, since this method can't put a further, loosely held hole on the same footing as the trapped first one. If it is counted, then by r²SCAN's own states, at +2, +1, 0 and −1, without the trapped one, (+2/+1) lies 0.83 eV above the valence-band top.", "A hole traps itself beside it by 1.07 eV, and in the perfect crystal by 1.03 eV, so the defect hardly binds it, and the energy and levels at a charge of 0 aren't counted.", "These numbers aren't settled, and are only for information. With the Fermi level at the valence-band top, the formation energy came out at 0.56 eV at a charge of 0. A localised carrier's energy is from an orbital of the distorted cell without it, and moves with its band edge from r²SCAN to HSE06. Counted from the valence-band top, the runs put the level (+1/0) at 0.89 eV and the level (0/−1) at 1.07 eV.", "O₂ is taken as no richer than at 1000 K and 1 bar, and all else is at 0 K. With the Fermi level less than 0.33 eV above the valence-band top, or less than 3.84 eV below the conduction-band bottom, its energy is below zero, so it would form until it had pushed the Fermi level back. No growth is in equilibrium with so unstable a crystal. Its own atoms' chemical potentials are on average 0.06 eV higher than those that are used, and one element's may be many times that, which would shift the formation energies, but not the levels.", "The remaining notes are on the crystal's structure and ground state.", "Another structure of this formula, one built by analogy with a form of Y₄Zr₃O₁₂, in space group P-1, lies 24 meV per atom below the crystal."]}, "run_times": {"this_property": ["Our DFT code, r²SCAN single point (19 atoms, 36 k-points): 22 s on 4 vCPUs (AMD EPYC).", "Our DFT code, HSE06 single point with band energies (19 atoms, 3×3×3 k-mesh, bands at 6 k-points): 2.9 min on 16 vCPUs (AMD EPYC).", "Our DFT code, r²SCAN single point with band energies (19 atoms, 75 k-points, bands at 4 k-points): 12 s on 16 vCPUs (AMD EPYC).", "Our DFT code, r²SCAN DFPT Γ-point phonons, permittivity and Born charges with their ground state (19 atoms, 36 k-points, further k-points of its own for the field's response): 81 s on 16 vCPUs (AMD EPYC).", "pydefect, finite-size charge corrections, 26 runs: 2 to 5 s each on 4 vCPUs, summing to 71 s.", "Its runs, timed or not, include those on the perfect crystal, and any on an element, but not those behind its hull of competing phases."]}}